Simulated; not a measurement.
{"formula": "SiP2O7", "space_group": "P2_1/c", "property": "lattice thermal conductivity", "of": {"temperature_K": 600}, "method": {"name": "the phonons' Boltzmann equation with three-phonon, four-phonon and isotope scattering, and wave-like tunnelling between branches, on forces from r²SCAN", "program": "The DFT code, phono3py 4.13 and FourPhonon 1.3, with our own scripts for the force constants", "known_error": "In our test of r²SCAN near 300 K on 44 crystals that are bonded in three dimensions, it lay typically 13% above single crystals' measured values and 50% above polycrystals', and one in ten was off by a factor of 2."}, "notes": ["The conductivity is a mean over directions, for the perfect lattice as it is at 0 K, whether or not that survives to this temperature.", "The force constants were fitted to the forces in 70 randomly displaced supercells, with Born charges found by perturbation theory with r²SCAN.", "The strongest bonds set the cubic forces' share, which says little of a loosely held atom.", "The carriers' medians are weighted by the heat that each mode carries, and that of the free path needn't be the product of the other two. These medians follow whichever modes still carry the heat, so more scattering can raise them.", "Branches are counted from the lowest at each wavevector.", "The phonons' mesh has 105 wavevectors, and a listed mode's share of the heat is that of all its equivalent wavevectors together. The modes nearest Γ also stand for the longer waves that the mesh misses, so their shares, and those of the lowest frequencies, depend on the mesh. The four-phonon rates are sampled at random, so the lifetime and share of a mode that is scattered mostly that way can be far off.", "Tunnelling between branches is in the conductivity, and is left out of the shares of the heat and of the medians.", "An element's sites are numbered in the order in which the structure lists them.", "Wavevectors q are in the reciprocal axes of the conventional cell.", "The remaining notes are on the crystal's structure and ground state.", "The gap in r²SCAN is typically 20 to 30% too narrow, by our tests."], "structure": {"cell": {"a": 4.743, "b": 6.336, "c": 14.761, "beta": 90.08}, "sites": [["Si", "4e", 0.2501, 0.0827, 0.1352], ["P", "4e", 0.2544, 0.1912, 0.9274], ["P", "4e", 0.2616, 0.6057, 0.8316], ["O", "4e", 0.048, 0.7415, 0.3685], ["O", "4e", 0.0506, 0.634, 0.5913], ["O", "4e", 0.1631, 0.0071, 0.2472], ["O", "4e", 0.2879, 0.0634, 0.4107], ["O", "4e", 0.339, 0.1678, 0.0253], ["O", "4e", 0.4509, 0.2049, 0.6796], ["O", "4e", 0.4552, 0.0821, 0.863]], "relaxed_in": "r²SCAN", "starting_structure": "a measured one from the Crystallography Open Database"}, "values": {"conductivity_W_per_m_K": 4.4, "conductivity_by_axis_W_per_m_K": {"a": 5.0, "b": 3.6, "c": 4.5}, "isotopically_pure_conductivity_W_per_m_K": 4.4, "conductivity_in_100_nm_grains_W_per_m_K": 3.9, "conductivity_by_axis_within_one_100_nm_grain_W_per_m_K": {"a": 4.5, "b": 3.4, "c": 3.7}, "frequency_below_which_heat_is_carried_in_100_nm_grains_cm-1": {"50%": 140, "90%": 520}, "percent_of_heat_by_the_lowest_three_branches_in_100_nm_grains": 32, "lattice_thermal_diffusivity_mm2_per_s": 1.4, "isochoric_heat_capacity_MJ_per_m3_K": 3.08, "heat_carriers": {"median_free_path_nm": 5.2, "median_speed_km_per_s": 3.4, "median_lifetime_ps": 1.5, "percent_of_heat_capacity_that_carries_half_the_heat": 1.5}, "frequency_below_which_heat_is_carried_cm-1": {"50%": 112, "90%": 467}, "percent_of_heat_by_frequency_cm-1": {"0 to 100": 44, "100 to 200": 25, "200 to 300": 12, "300 to 400": 6, "400 to 500": 4, "500 to 600": 5, "over 600": 4}, "percent_of_heat_by_branch": {"1": 14, "2": 18, "3": 9, "4": 9, "5": 5, "6": 2, "7 to 120": 43}, "modes_that_carry_the_most_heat": [{"branch": 1, "at": "q = (0, 0, 1/3)", "equivalent_wavevectors": 2, "frequency_cm-1": 38, "speed_km_per_s": 4.9, "lifetime_ps": 31, "percent_of_heat": 6.4}, {"branch": 2, "at": "q = (1/7, 0, 0)", "equivalent_wavevectors": 2, "frequency_cm-1": 49, "speed_km_per_s": 4.9, "lifetime_ps": 15, "percent_of_heat": 4.4}, {"branch": 2, "at": "q = (0, 0, 1/3)", "equivalent_wavevectors": 2, "frequency_cm-1": 40, "speed_km_per_s": 5.2, "lifetime_ps": 17, "percent_of_heat": 4.0}, {"branch": 3, "at": "q = (0, 0, 1/3)", "equivalent_wavevectors": 2, "frequency_cm-1": 58, "speed_km_per_s": 6.7, "lifetime_ps": 10, "percent_of_heat": 4.0}, {"branch": 2, "at": "q = (0, 1/5, 0)", "equivalent_wavevectors": 2, "frequency_cm-1": 57, "speed_km_per_s": 4.6, "lifetime_ps": 8.8, "percent_of_heat": 2.4}, {"branch": 4, "at": "q = (1/7, 0, 1/3)", "equivalent_wavevectors": 2, "frequency_cm-1": 90, "speed_km_per_s": 6.4, "lifetime_ps": 5.0, "percent_of_heat": 1.9}, {"branch": 1, "at": "q = (1/7, 0, 0)", "equivalent_wavevectors": 2, "frequency_cm-1": 46, "speed_km_per_s": 4.9, "lifetime_ps": 6.2, "percent_of_heat": 1.8}, {"branch": 4, "at": "q = (0, 1/5, 0)", "equivalent_wavevectors": 2, "frequency_cm-1": 90, "speed_km_per_s": 5.5, "lifetime_ps": 4.3, "percent_of_heat": 1.7}], "heat_capacity_weighted_anharmonic_linewidth_percent_of_frequency": 2.7, "cubic_forces_at_classical_thermal_displacements_percent_of_harmonic": 16, "four_phonon_percent_of_heat_carrying_phonons_scattering": 15, "tunnelling_percent_of_conductivity": 32}, "ground_state": {"method": "r²SCAN", "program": "dft", "energy_above_hull_meV_per_atom": 0, "magnetic_order": "none"}, "notes_on_the_results": {"notes": ["The conductivity would be 15% higher without four-phonon scattering, and 1% lower in the relaxation-time approximation.", "Our own correction for the longest sound waves, which phono3py's mesh samples poorly, gives 9% of the conductivity.", "The grains' walls are taken to scatter every phonon. The conductivity in grains includes 1.4 W/(m K) of tunnelling, which was calculated again with the walls' scattering added to the modes' widths. The values by axis within one grain include tunnelling.", "Tunnelling isn't calculated again for the mean values without four-phonon scattering and with one isotope of each element, but is held at 1.4 W/(m K).", "By the fitted force constants, the lowest optical mode at Γ is 101 cm⁻¹, moving the atoms mostly along a, with 57% of its kinetic energy on O (12% on O1), 29% on P (17% on P1 and 12% on P2) and 14% on Si; and the lowest mode of the waves that double the cell, at q = (0, 0, 1/2), is 56 cm⁻¹, moving the atoms mostly along a, with 56% of its kinetic energy on O, 30% on P (16% on P2 and 14% on P1) and 14% on Si. A mode can be low because its atoms are heavy, so these shares needn't show which atom is held most loosely.", "A separate calculation of its harmonic spectrum, by frozen waves, found no imaginary mode at its own wavevectors."]}, "run_times": {"this_property": ["Drawing of randomly displaced supercells: 5 s on 4 vCPUs (AMD EPYC).", "r²SCAN single point, 74 runs: from 8 s (120 atoms, 3 k-points) to 38 s (200 atoms, 6 k-points) on 16 vCPUs, summing to 19 min.", "r²SCAN DFPT permittivity and Born charges with their ground state (40 atoms, 24 k-points, further k-points of its own for the field's response): 24 s on 16 vCPUs (AMD EPYC).", "phono3py and FourPhonon, phonon Boltzmann transport with three-phonon scattering and randomly sampled four-phonon processes, after a fit of force constants to given forces (40 atoms, 105 three-phonon q-points): 16 min on 16 vCPUs (AMD EPYC).", "Together these used 9.5 vCPU-hours."]}}